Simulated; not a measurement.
{"material": "amorphous Sb₉Ga₇Se₅₈.₈Te₂₅.₂", "family": "chalcogenide glasses", "design": {"Ge": 0, "As": 0, "Sb": 9, "Si": 0, "Ga": 7, "chalcogens": {"Se": 70, "Te": 30}}, "nominal_atomic_percent": {"Sb": 9, "Ga": 7, "Se": 58.8, "Te": 25.2}, "method": "One small cell of this glass, which a learned potential quenched from the melt. r²SCAN-D3 in the DFT code relaxed the atoms without spin, in a cell whose volume the potential had set, and HSE06 was run on the result. A gap lies between a cell's highest filled and lowest empty levels at Γ. The gap without tail states leaves about four orbitals per hundred atoms out of each band. The formation energy is from the elements' crystals, with no correction. The quench is many orders of magnitude faster than any real melt's, and the glass has no hydrogen or pores, so a deposited film may be denser or lighter. This composition may crystallise or unmix when it is really melted. In tests r²SCAN-D3 lowered the potential's resting cells by 20 to 75 meV/atom, so the potential's structures are approximate. No glass with Sb and without Ge was compared with measurements. In such selenides this potential has given Sb four Se at 2.72 Å, where measured Ge–Ga–Sb–Se glasses have three at 2.58 Å, so this network may be its artefact.", "check_against_measurements": "None of these values has been checked against measurements.", "atoms_in_the_cell": {"Ga": 5, "Sb": 7, "Se": 46, "Te": 20}, "shows_crystalline_order": false, "formation_energy_ev_per_atom": -0.073, "relaxation": {"converged": true, "steps": 37, "energy_change_ev": -3.719, "largest_force_left_ev_per_angstrom": 0.047}, "structure_from_the_learned_potential": {"cubic_cell_side_angstrom": 13.51, "positions_angstrom": {"Ga": [[1.424, 4.946, 2.013], [0.46, 9.815, 5.807], [12.744, 3.155, 3.934], [2.635, 7.05, 4.273], [3.58, 11.041, 10.796]], "Sb": [[13.505, 2.148, 10.478], [4.213, 10.256, 3.973], [12.2, 6.483, 13.365], [12.15, 10.221, 12.601], [9.563, 7.869, 11.093], [3.294, 8.394, 7.434], [4.34, 7.789, 10.998]], "Se": [[0.885, 7.409, 5.927], [9.853, 2.524, 11.609], [9.721, 3.017, 2.097], [5.94, 1.573, 11.698], [9.627, 6.281, 13.406], [7.377, 8.194, 2.957], [4.769, 7.766, 5.265], [3.023, 4.786, 3.762], [1.535, 4.45, 11.171], [12.736, 10.207, 7.863], [12.321, 12.818, 4.754], [12.211, 8.716, 1.187], [2.107, 9.244, 10.05], [0.424, 2.846, 6.064], [3.684, 5.89, 8.361], [8.13, 6.438, 6.584], [3.812, 1.936, 1.478], [5.832, 0.118, 4.711], [10.448, 2.489, 4.258], [0.128, 1.383, 2.514], [12.787, 5.354, 2.971], [6.209, 11.418, 5.352], [2.376, 12.665, 12.108], [6.791, 12.941, 12.141], [9.567, 10.138, 12.419], [12.9, 10.713, 3.856], [10.975, 7.877, 4.412], [12.339, 13.126, 10.04], [3.971, 2.157, 7.261], [12.186, 7.566, 10.913], [5.981, 9.737, 1.935], [7.053, 2.868, 13.333], [12.018, 2.813, 12.548], [6.495, 4.109, 3.957], [0.303, 12.209, 8.462], [2.03, 11.215, 0.448], [5.7, 8.384, 8.753], [8.785, 12.449, 2.394], [9.549, 9.238, 8.621], [10.024, 1.122, 7.243], [5.139, 9.902, 12.204], [4.608, 12.261, 8.968], [2.551, 10.972, 6.188], [2.302, 8.459, 2.34], [6.512, 6.366, 11.958], [12.283, 12.428, 0.627]], "Te": [[6.571, 0.272, 2.259], [2.398, 1.373, 5.403], [6.621, 4.835, 9.958], [2.204, 6.839, 0.296], [5.001, 4.082, 0.761], [10.189, 12.324, 6.077], [8.458, 5.184, 2.692], [9.533, 4.437, 9.9], [8.719, 12.874, 10.394], [7.197, 4.057, 6.429], [7.403, 10.497, 8.933], [8.999, 9.493, 4.539], [12.028, 3.615, 8.473], [7.737, 1.019, 8.351], [10.659, 6.205, 6.331], [1.347, 2.58, 0.621], [1.217, 5.436, 8.885], [10.022, 13.492, 0.423], [2.883, 12.483, 2.481], [3.149, 0.842, 9.296]]}}, "structure_relaxed_by_dft": {"cubic_cell_side_angstrom": 13.51, "positions_angstrom": {"Ga": [[1.448, 4.853, 2.081], [0.42, 10.051, 5.616], [12.563, 2.94, 3.485], [2.36, 7.002, 4.438], [3.732, 11.419, 10.912]], "Sb": [[13.501, 2.633, 11.622], [4.234, 9.946, 3.789], [12.316, 6.611, 12.506], [11.823, 10.356, 11.869], [9.128, 7.717, 10.963], [3.087, 8.503, 7.457], [4.179, 8.124, 11.082]], "Se": [[0.75, 7.671, 6.159], [9.866, 2.32, 10.831], [8.836, 2.155, 2.778], [6.298, 1.875, 11.416], [9.829, 6.471, 13.167], [7.496, 7.871, 3.409], [4.558, 7.708, 5.371], [2.597, 4.716, 4.141], [3.417, 4.434, 12.329], [12.554, 10.734, 7.51], [11.866, 12.674, 4.26], [12.884, 8.876, 0.149], [2.136, 9.752, 10.29], [13.295, 3.003, 5.812], [3.332, 5.813, 8.41], [8.383, 6.651, 6.936], [4.3, 2.278, 1.986], [6.099, 13.228, 4.492], [10.506, 2.196, 4.45], [0.211, 1.186, 2.271], [12.577, 4.901, 2.121], [6.31, 11.004, 5.15], [3.125, 13.187, 12.421], [6.413, 13.1, 12.05], [9.251, 9.976, 12.434], [12.73, 10.563, 3.6], [10.957, 7.087, 3.967], [13.224, 0.132, 10.849], [3.414, 2.162, 6.906], [11.679, 7.764, 10.226], [6.032, 8.869, 1.944], [7.298, 2.984, 13.223], [11.162, 2.921, 12.704], [6.236, 4.539, 4.348], [0.65, 0.301, 8.681], [2.135, 11.644, 0.429], [5.727, 8.278, 8.871], [8.458, 11.775, 1.746], [9.267, 9.666, 8.381], [10.401, 0.271, 7.795], [5.309, 10.115, 12.197], [4.48, 12.689, 8.891], [2.616, 10.981, 5.898], [2.013, 8.463, 2.559], [6.519, 6.423, 12.234], [12.05, 12.289, 0.281]], "Te": [[6.274, 13.087, 1.896], [1.538, 1.183, 5.591], [6.487, 4.943, 10.152], [2.73, 6.625, 0.594], [5.286, 4.43, 0.629], [10.531, 11.626, 6.298], [8.175, 4.601, 2.653], [9.189, 4.486, 9.611], [8.616, 12.345, 10.832], [7.473, 4.266, 6.551], [6.994, 10.579, 8.835], [9.735, 9.284, 3.583], [13.056, 4.058, 9.239], [7.922, 0.318, 8.324], [10.893, 6.675, 6.487], [1.973, 2.476, 0.857], [1.417, 5.883, 10.053], [9.832, 13.436, 0.315], [2.79, 12.349, 2.716], [3.005, 1.181, 9.33]]}}, "run_times": ["a learned potential's quench at 0.5 K/ps in LAMMPS, 4 melts to a run, 4 runs (400 to 401 atoms): 4,164 to 7,686 s each on 4 vCPUs (AMD EPYC, Intel Xeon).", "a learned potential's quench of 6 small cells in LAMMPS (78 atoms): 258 s on 4 vCPUs (AMD EPYC).", "r²SCAN-D3 relaxation, 6 runs (78 to 82 atoms): 207 to 572 s each on 16 vCPUs (AMD EPYC, Intel Xeon).", "r²SCAN-D3 single point, 6 runs (78 to 82 atoms): 8 to 27 s each on 16 vCPUs (AMD EPYC, Intel Xeon).", "HSE06 single point, 6 runs (78 to 82 atoms): 32 to 102 s each on 16 vCPUs (AMD EPYC, Intel Xeon)."]}